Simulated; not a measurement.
{"formula": "WN2", "space_group": "Fd-3m", "property": "elastic stiffness", "method": {"name": "r²SCAN, from the stresses under strains of about 1% with the atoms relaxed, at 0 K", "program": "dft", "known_error": "In our tests of r²SCAN on semiconductors and insulators without moments, the bulk modulus was typically 6% from the measured one (167 crystals), and the shear modulus 4%, mostly too high (57)."}, "notes": ["The constants are the independent ones, in Voigt's notation.", "The first three moduli are a polycrystal's, as Hill's means of Reuss's and Voigt's bounds, and they give the sound speeds and the Debye temperature. The hydrostatic bulk modulus is a single crystal's, in the limit of zero pressure. The minimum conductivity is Cahill's estimate of what vibrations alone would carry in the same solid fully disordered, at high temperature, and isn't the crystal's.", "An elastically stable crystal can still have unstable vibrations.", "The values leave out spin–orbit coupling."], "caution": "The crystal's structure or ground state is in some doubt; see the notes after the results.", "structure": {"origin_choice": 2, "cell": {"a": 8.504}, "sites": [["W", "8a", 0.125, 0.125, 0.125], ["N", "16c", 0, 0, 0]], "relaxed_in": "r²SCAN", "starting_structure": "a calculated one from the Materials Project"}, "values": {"bulk_modulus_GPa": 131, "shear_modulus_GPa": 28.2, "young_modulus_GPa": 78.9, "poisson_ratio": 0.4, "elastically_stable": true, "elastic_constants_GPa": {"C11": 160, "C12": 117, "C44": 33.7}, "density_g_per_cm3": 4.58, "hydrostatic_bulk_modulus_GPa": 131, "bulk_modulus_bounds_GPa": [131, 131], "shear_modulus_bounds_GPa": [27.5, 28.8], "universal_anisotropy_index": 0.24, "bulk_over_shear_modulus": 4.65, "young_moduli_along_x_y_z_GPa": [61.3, 61.3, 61.3], "linear_compressibilities_along_x_y_z_per_TPa": [2.54, 2.54, 2.54], "longitudinal_sound_speed_km_per_s": 6.07, "transverse_sound_speed_km_per_s": 2.48, "mean_sound_speed_km_per_s": 2.81, "debye_temperature_K": 284, "minimum_lattice_thermal_conductivity_W_per_m_K": 0.71}, "measured": ["Measured on WN2 (phase not stated): density 7.7 g/cm³ (298 K).", "Measured on WN2 (hexagonal): density 7700 kg/m³, or 7.7 g/cm³."], "ground_state": {"method": "r²SCAN", "program": "dft", "energy_above_hull_meV_per_atom": 166, "magnetic_order": "none"}, "notes_on_the_results": {"notes": ["The remaining notes are on the crystal's structure and ground state.", "The crystal's relaxation began in space group Pna2_1 with 12 atoms in the primitive cell, and ended within 0.03 Å of the higher symmetry of space group Fd-3m.", "Another structure of this formula, one from the Materials Project in space group P6_3/mmc, lies 59 meV per atom below the crystal.", "At its size, the gap in r²SCAN is typically 20 to 40% too narrow, by our tests, and can be under half the real one."]}, "run_times": {"this_property": ["r²SCAN relaxation in a fixed cell for the elastic constants, 2 runs (6 atoms, 7×7×7 k-mesh, 3 steps): 8 to 9 s each on 16 vCPUs (AMD EPYC)."]}}